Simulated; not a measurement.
{"formula": "Ni2CuAl", "space_group": "Fm-3m", "property": "a calculation that gave no result", "of": {"calculation": "the spins' linear response", "settings": {"transition": "Curie", "functional": "r2SCAN"}}, "method": {"name": "the spins' linear response, for the crystal as relaxed in r²SCAN", "program": "dft"}, "caution": "The crystal's structure or ground state is in some doubt; see the notes after the results.", "structure": {"cell": {"a": 5.647}, "sites": [["Ni", "8c", 0.25, 0.25, 0.25], ["Cu", "4a", 0, 0, 0], ["Al", "4b", 0.5, 0.5, 0.5]], "relaxed_in": "r²SCAN", "starting_structure": "a calculated one from the Alexandria database"}, "ground_state": {"method": "r²SCAN", "program": "dft", "energy_above_hull_meV_per_atom": 24, "magnetic_order": "ferromagnetic", "kind_of_order_is_decided_in_this_method": false}, "notes_on_the_results": {"notes": ["The calculation in r²SCAN gave no ordering temperature. In this calculation the moments die, so there is nothing to couple.", "The remaining notes are on the crystal's structure and ground state.", "The crystal lies 24 meV per atom above another structure of this formula, one built by analogy with a form of Pt₂CuAl, in space group P4/mmm.", "The magnetic order is undecided, since the lowest states are too close to rank with confidence. DFT often gives a metal weak moments that the real one lacks, so this one's may not be real."]}, "run_times": {"this_calculation": ["r²SCAN single point (4 atoms, 7×7×7 k-mesh, spin-polarised, light settings): 9 s on 4 vCPUs (Intel Xeon)."]}}